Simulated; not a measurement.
{"formula": "CsP7", "space_group": "Pbcm", "property": "surface energy and band edges", "of": {"face": "(1 1 0)", "termination": "2 Cs, with P at 1.20 Å beneath it as cut"}, "method": {"name": "r²SCAN+rVV10 on a slab, with HSE06 for the band edges that are marked so", "program": "dft", "known_error": "In our tests on ten faces, ionisation energies were on average 0.4 eV off in HSE06 and 0.8 in r²SCAN, and up to 1.1 and 1.7 too low (MgO), and seven faces' affinities 0.3 and 0.4 eV off on average, and up to 0.9 and 1.2; the surface energy is untested."}, "notes": ["The cut breaks 18.8 Cs–P (3.60 to 4.05 Å) bonds per nm², for the two new faces together.", "The slab is bare and stoichiometric. A learned potential (PET-OMat) chose its cut and starting positions, from which r²SCAN+rVV10 relaxed it, with its middle held. A reconstruction may have been missed.", "The remaining notes are on the crystal's structure and ground state.", "The gap in r²SCAN+rVV10 is typically 20 to 30% too narrow, by our tests."], "structure": {"cell": {"a": 9.086, "b": 9.469, "c": 9.708}, "sites": [["Cs", "4c", 0.2132, 0.25, 0], ["P", "4d", 0.0836, 0.686, 0.25], ["P", "4d", 0.2516, 0.5283, 0.25], ["P", "4d", 0.4419, 0.6624, 0.25], ["P", "8e", 0.1646, 0.6242, 0.6348], ["P", "8e", 0.3964, 0.6772, 0.5898]], "relaxed_in": "r²SCAN+rVV10", "starting_structure": "a calculated one from the Materials Project", "slab": {"atoms": 96, "thickness_A": 19.7, "surface_cell": {"a": 9.71, "b": 13.12, "gamma": 90.0}}}, "values": {"surface_energy_J_per_m2": 0.27, "ionisation_energy_eV": 3.36, "electron_affinity_eV": 1.97, "ionisation_energy_hse06_eV": 3.58, "electron_affinity_hse06_eV": 1.69, "gap_at_face_eV": 1.4, "tensile_surface_stress_averaged_over_directions_N_per_m": -0.1, "outer_atoms_move_out_from_slab_middle_A": {"Cs": -0.34}}, "ground_state": {"method": "r²SCAN+rVV10", "program": "dft", "energy_above_hull_meV_per_atom": 0, "magnetic_order": "none"}, "notes_on_the_results": {"notes": ["Another cut of this face gives 0.31 J/m²."]}, "run_times": {"this_property": ["The learned potential PET-OMat, first guess at the structure, which DFT may not use (32 atoms): 15 s on 4 vCPUs (AMD EPYC).", "The learned potential PET-OMat, screening and relaxations of candidate slabs, 3 runs (at most 128 atoms): from 2.2 min (1 face) to 12 min (12 faces) on 16 vCPUs (AMD EPYC), summing to 16 min.", "r²SCAN+rVV10 relaxation in a fixed cell, 10 runs (cell with vacuum): from 30 s (64 atoms, 4 k-points, 7 steps) to 92 s (96 atoms, 6 k-points, 6 steps) on 16 vCPUs (AMD EPYC), summing to 8.3 min.", "r²SCAN+rVV10 single point, 19 runs: from 7 s (32 atoms, 3×3×3 k-mesh) to 53 s (96 atoms, 9 k-points, cell with vacuum) on 16 vCPUs (AMD EPYC), summing to 7.2 min.", "r²SCAN+rVV10 single point with band energies, 6 runs: from 8 s (32 atoms, 3×3×3 k-mesh, bands at 1 k-point) to 2.1 min (96 atoms, 9 k-points, bands at 12 k-points, cell with vacuum) on 16 vCPUs (AMD EPYC), summing to 7.8 min.", "HSE06 single point with band energies (32 atoms, 8 k-points, bands at 1 k-point): 22 s on 32 vCPUs (AMD EPYC).", "HSE06 single point, 5 runs (64 atoms, cell with vacuum): from 76 s (2 k-points) to 2.2 min (4 k-points) on 16 vCPUs (AMD EPYC), summing to 8.2 min.", "Together these used 13 vCPU-hours.", "These runs were for 5 cuts of its faces together."]}}